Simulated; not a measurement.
{"formula": "Au2TiIn", "space_group": "Fm-3m", "property": "shifts of the vibrations at Γ with pressure", "method": {"name": "harmonic modes at Γ, from force constants by displacements in r²SCAN, in cells with 2% less and more volume, with the shape and atoms relaxed, in the same magnetic order", "program": "Our DFT code, with our own scripts for the modes and their slopes", "known_error": "In our only test on a metal, Sb, the slope was nearly twice the measured one, while in 14 insulators without moments, half of 62 measured slopes, all under 10 cm⁻¹ per GPa, were met within 0.4."}, "notes": ["A Grüneisen parameter is −d ln ν/d ln V, and a slope is that times the frequency over the bulk modulus, both at zero pressure and 0 K.", "In our tests, two codes' Grüneisen parameters differed by up to 0.15 for lines above 170 cm⁻¹, and mostly by up to 0.4 for those from 90 to 150, and none under 90 was compared. For a line near 90 cm⁻¹ that pressure softens fast, they were −5.9 and −4.4.", "In our tests on 20 non-magnetic metals in r²SCAN, 1.5 times the k-points along each axis changed the highest line's Grüneisen parameter by 3% or less in 18, and by 10 and 14% in the other two.", "The magnetic order lowers the symmetry, and so splits some lines. Their means are given.", "The k-points can move a metal's low modes far: in our tests a denser mesh raised one by half in one metal, and made a large imaginary one real in another.", "The values leave out spin–orbit coupling."], "caution": "Some of these results are doubtful; see the notes after them.", "structure": {"cell": {"a": 6.613}, "sites": [["Au", "8c", 0.25, 0.25, 0.25], ["Ti", "4a", 0, 0, 0], ["In", "4b", 0.5, 0.5, 0.5]], "relaxed_in": "r²SCAN", "starting_structure": "a measured one from the Crystallography Open Database"}, "values": {"highest_mode_slope_cm-1_per_GPa": 3.3, "highest_mode_gruneisen_parameter": 2.9, "least_gruneisen_parameter_of_modes_from_50_cm-1": 2.9, "modes": [{"frequency_cm-1": 80, "symmetry": "T2g", "allowed_in": "Raman", "gruneisen_parameter": 3.1, "slope_cm-1_per_GPa": 1.9, "kinetic_energy_and_motion": "Au 100%"}, {"frequency_cm-1": 126, "symmetry": "T1u", "allowed_in": "infrared", "gruneisen_parameter": 3.2, "slope_cm-1_per_GPa": 3.1, "kinetic_energy_and_motion": "In 46%, Au 29%, Ti 25%"}, {"frequency_cm-1": 148, "symmetry": "T1u", "allowed_in": "infrared", "gruneisen_parameter": 2.9, "slope_cm-1_per_GPa": 3.3, "kinetic_energy_and_motion": "Ti 67%, In 33%"}], "bulk_modulus_GPa": 131}, "ground_state": {"method": "r²SCAN", "program": "our DFT code", "energy_above_hull_meV_per_atom": 79, "magnetic_order": "antiferromagnetic"}, "repeats": [{"of": "the vibrations' shifts with pressure", "report": ["The three cells' force constants were calculated again, by displacements in VASP with r²SCAN, which gives a Grüneisen parameter of 3.08 at 80 cm⁻¹ and 2.87 at 148 cm⁻¹. The strained cells and the bulk modulus are the first calculation's, and weren't repeated. Runs on a finer k-mesh gave no result. Both programs used the same k-mesh, so this doesn't test its error."]}], "notes_on_the_results": {"notes": ["If it's really a metal, free electrons largely hide the infrared lines.", "Its harmonic spectrum, by frozen waves, has a mode of 15i cm⁻¹ at X, so the crystal may distort at 0 K, and all of this is for the undistorted structure. r²SCAN can invent an imaginary mode in a magnetic metal: in our test it gave a stable ferromagnet (hcp Co) a large one, in two programs.", "The remaining notes are on the crystal's structure and ground state.", "Only some starts reach its moments, and DFT often gives such a metal moments that the real one lacks, so this one's may not be real.", "In its magnetic order, a distortion strains the crystal by up to 1.6%, which is averaged out in the structure that is given."]}, "run_times": {"this_property": ["Our DFT code, r²SCAN relaxation in a fixed cell, 9 runs (8 atoms, 640 k-points, spin-polarised, 1 step): 11 to 18 s each on 16 vCPUs (AMD EPYC), summing to 2.0 min.", "Our DFT code, r²SCAN finite-difference Γ-point phonons with their ground state, 3 runs (8 atoms, 640 k-points, spin-polarised): 5.1 to 5.4 min each on 16 vCPUs (AMD EPYC), summing to 16 min.", "Together these used 4.7 vCPU-hours."]}}